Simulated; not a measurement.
{"formula": "Cu2O3", "space_group": "Ia-3", "property": "Bader charges", "method": {"name": "r²SCAN, with Bader's analysis of the density", "program": "our DFT code", "known_error": "In our tests on over 100 crystals, our DFT code's and VASP's mean charges of an element differed by 0.01 e in the median, and by about 0.3 e at most, in perchlorates, where our DFT code's match a calculation with all the electrons."}, "notes": ["Sites are numbered by element in the order of the structure's list, and are given only where an element's atoms differ by 0.05 e or more.", "A Bader charge is not an oxidation state: in a salt it's usually smaller, and in an alloy it also counts how the atoms share the space.", "Our own script averages the atoms' charges, and gives any maximum of the density on a bond between two like atoms of a non-metal or metalloid to those atoms.", "Electrons between the atoms, as in an electride, count as an atom's unless the density has a maximum there.", "The remaining notes are on the crystal's structure and ground state.", "Without a U, r²SCAN can turn an insulating oxide or halide with moments into a metal.", "r²SCAN can give a metal moments that are too large, or that the real one lacks, and can choose the wrong order."], "caution": "The crystal's structure or ground state is in some doubt; see the notes after the results.", "values": {"mean_charges_e": {"Cu": 1.38, "O": -0.92}, "charges_of_unlike_sites_e": {"Cu1": 1.43, "Cu2": 1.36}, "mean_basin_volumes_Å3": {"Cu": 8.2, "O": 10.8}}, "structure": {"cell": {"a": 9.205}, "sites": [["Cu", "8a", 0, 0, 0], ["Cu", "24d", 0.2848, 0, 0.25], ["O", "48e", 0.0842, 0.127, 0.6487]], "relaxed_in": "r²SCAN", "starting_structure": "a calculated one from the Alexandria database"}, "ground_state": {"method": "r²SCAN", "program": "our DFT code", "energy_above_hull_meV_per_atom": 92, "magnetic_order": "antiferromagnetic"}, "notes_on_the_results": {"notes": ["The remaining notes are on the crystal's structure and ground state.", "Another structure of this formula, one from the Materials Project in space group Fdd2, lies 19 meV per atom below the crystal.", "In its magnetic order, a distortion shifts atoms by up to 0.01 Å, which is averaged out in the structure that is given."]}, "run_times": {"this_property": ["Our DFT code, r²SCAN single point with Bader charges (40 atoms, 256 k-points, spin-polarised): 11 min on 16 vCPUs (Intel Xeon)."]}}